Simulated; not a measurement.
{"material": "amorphous SiO₂/largely crystalline HfO₂ with an oxide layer of 50% Ba and 50% Ga", "family": "dipole layers between amorphous silica and largely crystalline hafnia", "design": {"dopant": "Ga", "codopant": "Ba", "share": 50}, "added_cations_1e14_per_cm2": {"Ba": 3.63, "Ga": 3.63}, "method": "Learned potentials made this structure. NEP89 quenched the two films, and PET-MAD relaxed them, and then, with every mass set to 25 u, melted the middle of the stack at 5000 K, held it at 3200 K for 4.5 ps, cooled it to 1400 K in 9 ps and then to 100 K, and relaxed it. r²SCAN at 500 eV (PAW, Γ point, dipole correction) then relaxed it for up to 12 steps, towards 0.12 eV/Å. Atoms tagged 0 stayed where the potentials put them, and those tagged 2 moved as one body. The undoped stacks' and crystalline oxides' values were calculated beforehand in the DFT code, with the same PAW files. A threshold shift is the vacuum step of a blank, which is the same stack with a layer of HfO₂, less this stack's.", "check_against_measurements": "This method missed its check: for six elements, differences between mean shifts were 0.32 V off, where 0.25 was allowed and predicting no change gives 0.44. That supports a large change's direction, and not its size. The other quantities are unchecked. No measured shift was compared for Ba. No measured shift was compared for Ga.", "limits": "There is no silicon channel, gate metal or fixed charge, and the layer was put at the interface by hand. The potentials have no explicit long-range electrostatics. PET-MAD's energies favour large dipoles more than r²SCAN's do, so it probably exaggerates differences between layers. The slab's free faces can set its gap. The melt's height is fixed by an assumed volume for each oxide, which the added thickness mostly repeats.", "note": "This is one small glass. Its step scatters from glass to glass by 0.6 to 1.2 V, depending on the layer, so only the mean of many is a prediction. A state's shares are as the DFT code divides it among the atoms, and another division would give other shares.", "zero_of_the_shifts": "The blank only adds HfO₂ to HfO₂, which should shift nothing, yet its vacuum step lies 0.26 ± 0.05 V from that of the stack with no layer, for an unknown cause. So the zero of these shifts is unsure by about that much, and those from the blank were mostly more negative than the measured ones.", "threshold_shift_of_all_cells_V": {"mean": -0.695, "standard_error": 0.082, "cells": 128, "mean_from_the_stack_with_no_layer": -0.43}, "r2SCAN": {"vacuum_step_hafnia_less_silica_eV": -1.196, "slab_gap_eV": 4.139, "highest_filled_state_shares": {"Si": 0.01, "O": 0.95, "Hf": 0.03, "Ga": 0.01, "Ba": 0.0}, "lowest_empty_state_shares": {"Si": 0.04, "O": 0.57, "Hf": 0.13, "Ga": 0.12, "Ba": 0.14}, "threshold_shift_V": -0.587, "largest_force_left_eV_per_angstrom": 0.076, "dopants": {"Ba": {"effective_coordination_number": 5.11, "oxygen_bond_angstrom": 2.726, "share_of_its_oxygens_on_Si": 0.91, "share_of_its_oxygens_on_Hf": 0.09}, "Ga": {"effective_coordination_number": 3.94, "oxygen_bond_angstrom": 1.852, "share_of_its_oxygens_on_Si": 0.5, "share_of_its_oxygens_on_Hf": 0.43}}, "Si_O_Si_bridges": 41, "oxygens_on_one_Si": 15, "O_O_bonds": 0}, "structure_from_the_learned_potentials": {"cell_angstrom": [10.5, 10.5, 29.0], "elements": "Si Si Si O O Si O Si O O O O O Si O Si O Si O O O Si O O Si O O O O O Si Si Si O Si Si O Si O O O O Si O Si O O O O O Si Si O O O Si Si O O O Si O O Si O O O O O O O O O O Hf O Hf Hf Hf O O Hf O O O O O O Hf Hf O Hf Hf O O Hf Hf O O Hf Hf Hf O O O Hf O Hf O Hf Hf O O O O O Hf O O Hf O O O O O O O O O O Hf O O O O O Hf O O Hf O O O Hf Ga O Ga O O Ba Ba O O O Ba O Ga Ga O O O Ba", "tags": "011111111000010101011101111100100011001111100111110000000001000010010111211122221121122112212122121221212111221211121122111121211211222121222221111111111111111111", "positions_angstrom": [[6.223, 4.49, 6.421], [5.446, 4.725, 9.216], [5.846, 3.576, 12.006], [8.632, 4.005, 16.118], [9.188, 6.518, 15.575], [2.45, 5.841, 9.043], [2.017, 6.715, 10.448], [8.882, 8.159, 15.626], [2.588, 7.234, 8.217], [4.187, 0.811, 5.771], [7.568, 8.087, 5.872], [6.368, 3.982, 7.949], [7.666, 4.291, 5.673], [8.283, 2.321, 15.776], [9.73, 7.758, 7.354], [4.545, 1.044, 11.899], [4.166, 2.169, 7.965], [7.376, 1.084, 11.912], [9.373, 4.705, 7.608], [7.198, 2.664, 12.222], [6.766, 2.507, 15.175], [2.123, 9.812, 12.517], [4.89, 8.663, 6.226], [0.815, 0.208, 12.864], [2.722, 7.684, 14.891], [5.809, 6.186, 9.922], [2.395, 6.203, 14.353], [6.459, 9.015, 10.358], [3.679, 10.112, 8.064], [10.27, 10.38, 7.081], [7.152, 10.111, 9.341], [9.988, 9.17, 8.095], [6.169, 7.696, 6.682], [6.127, 0.39, 8.246], [5.56, 7.788, 9.686], [9.927, 4.992, 15.527], [9.416, 6.224, 5.324], [9.2, 7.764, 5.819], [9.901, 3.352, 9.993], [4.515, 2.607, 12.357], [2.353, 8.573, 13.507], [4.328, 7.781, 15.26], [2.336, 8.224, 9.629], [8.571, 9.499, 8.772], [10.389, 3.931, 8.62], [4.045, 8.286, 9.931], [7.606, 0.864, 10.292], [5.718, 3.677, 10.392], [1.178, 4.932, 8.791], [5.959, 0.403, 12.339], [9.216, 4.729, 5.978], [3.746, 9.859, 6.444], [6.428, 7.874, 8.305], [5.076, 3.48, 5.816], [2.205, 9.547, 5.904], [0.645, 10.102, 5.748], [0.906, 2.618, 6.079], [0.977, 9.071, 8.715], [0.717, 1.18, 5.276], [3.824, 4.932, 8.939], [3.995, 2.358, 6.345], [5.842, 6.102, 6.383], [2.51, 2.918, 5.953], [4.596, 0.791, 8.727], [4.318, 0.915, 10.297], [0.59, 2.769, 7.699], [10.373, 3.712, 5.402], [1.923, 9.265, 10.987], [10.183, 8.895, 5.053], [1.652, 8.273, 15.969], [3.355, 0.335, 12.674], [6.365, 0.285, 18.696], [9.814, 4.619, 22.125], [5.017, 10.495, 16.483], [8.171, 4.646, 18.6], [2.832, 5.796, 18.353], [1.065, 0.484, 22.418], [6.314, 8.393, 23.515], [2.81, 3.146, 23.517], [6.314, 9.866, 22.126], [2.886, 0.663, 18.287], [10.005, 1.914, 19.835], [6.313, 1.894, 21.932], [9.814, 3.385, 18.436], [4.582, 8.44, 20.12], [4.562, 1.85, 23.89], [1.063, 1.854, 23.89], [4.474, 0.715, 20.301], [6.23, 1.964, 19.801], [9.813, 3.148, 23.517], [2.815, 9.869, 22.131], [9.776, 7.31, 19.838], [6.31, 3.145, 23.517], [1.06, 6.02, 20.251], [1.063, 7.102, 23.891], [9.816, 8.397, 23.519], [4.533, 9.876, 18.67], [2.814, 1.897, 21.932], [2.97, 8.658, 18.15], [4.563, 0.483, 22.417], [4.561, 5.731, 22.41], [8.313, 10.224, 18.33], [6.316, 7.143, 21.928], [4.616, 5.94, 20.178], [8.059, 1.85, 23.888], [1.207, 9.569, 17.448], [9.418, 8.917, 16.978], [2.735, 2.014, 19.884], [8.064, 7.1, 23.884], [1.062, 5.736, 22.414], [6.243, 7.247, 19.642], [1.059, 4.297, 23.944], [5.636, 2.851, 17.9], [9.593, 8.877, 14.346], [4.483, 3.252, 20.134], [4.562, 4.291, 23.938], [1.008, 4.656, 18.528], [7.979, 5.971, 20.222], [9.819, 1.899, 21.934], [2.814, 8.395, 23.517], [8.062, 1.355, 17.053], [9.433, 1.733, 14.819], [3.855, 2.485, 15.673], [8.229, 0.781, 20.212], [8.062, 4.292, 23.94], [2.675, 3.265, 18.058], [9.816, 9.869, 22.13], [8.097, 8.449, 19.473], [7.719, 3.297, 19.9], [6.312, 4.616, 22.125], [2.75, 7.341, 19.696], [10.175, 0.406, 18.452], [4.565, 7.098, 23.884], [2.812, 7.146, 21.93], [9.824, 7.148, 21.931], [1.153, 0.785, 20.393], [8.062, 5.731, 22.413], [0.826, 8.41, 19.294], [2.81, 4.619, 22.129], [8.063, 0.481, 22.417], [4.565, 9.54, 23.942], [8.062, 9.541, 23.943], [1.066, 9.545, 23.947], [4.464, 4.516, 18.645], [2.611, 1.775, 16.788], [8.681, 0.39, 12.484], [9.794, 0.182, 13.935], [1.368, 0.639, 16.177], [0.714, 4.698, 16.452], [0.416, 6.828, 12.673], [2.296, 3.741, 14.056], [6.29, 5.534, 18.177], [10.271, 4.748, 13.99], [7.248, 8.235, 15.468], [6.38, 5.545, 15.054], [5.766, 4.87, 12.884], [5.489, 1.814, 16.295], [5.597, 8.784, 16.104], [9.76, 5.947, 18.366], [1.145, 3.295, 20.079], [5.801, 8.284, 17.903], [10.43, 1.027, 10.349]]}, "structure_after_r2SCAN": {"cell_angstrom": [10.5, 10.5, 29.0], "elements": "Si Si Si O O Si O Si O O O O O Si O Si O Si O O O Si O O Si O O O O O Si Si Si O Si Si O Si O O O O Si O Si O O O O O Si Si O O O Si Si O O O Si O O Si O O O O O O O O O O Hf O Hf Hf Hf O O Hf O O O O O O Hf Hf O Hf Hf O O Hf Hf O O Hf Hf Hf O O O Hf O Hf O Hf Hf O O O O O Hf O O Hf O O O O O O O O O O Hf O O O O O Hf O O Hf O O O Hf Ga O Ga O O Ba Ba O O O Ba O Ga Ga O O O Ba", "tags": "011111111000010101011101111100100011001111100111110000000001000010010111211122221121122112212122121221212111221211121122111121211211222121222221111111111111111111", "positions_angstrom": [[6.223, 4.49, 6.421], [5.461, 4.718, 9.22], [5.86, 3.499, 11.992], [8.871, 3.694, 16.1], [9.464, 6.198, 15.456], [2.462, 5.844, 8.984], [2.046, 6.702, 10.385], [9.095, 7.822, 15.507], [2.586, 7.238, 8.153], [4.187, 0.811, 5.771], [7.568, 8.087, 5.872], [6.368, 3.982, 7.949], [7.666, 4.291, 5.673], [8.54, 2.004, 15.772], [9.73, 7.758, 7.354], [4.633, 0.923, 11.911], [4.166, 2.169, 7.965], [7.457, 1.044, 11.925], [9.373, 4.705, 7.608], [7.24, 2.627, 12.19], [7.045, 2.168, 15.118], [2.242, 9.644, 12.473], [4.89, 8.663, 6.226], [0.922, 0.008, 12.823], [2.9, 7.408, 14.729], [5.874, 6.161, 9.936], [2.53, 5.954, 14.157], [6.486, 8.994, 10.36], [3.679, 10.112, 8.064], [10.27, 10.38, 7.081], [7.155, 10.11, 9.342], [9.988, 9.17, 8.095], [6.169, 7.696, 6.682], [6.127, 0.39, 8.246], [5.595, 7.76, 9.693], [10.167, 4.656, 15.45], [9.416, 6.224, 5.324], [9.2, 7.764, 5.819], [9.934, 3.357, 10.005], [4.572, 2.486, 12.356], [2.514, 8.357, 13.388], [4.5, 7.474, 15.122], [2.368, 8.206, 9.58], [8.571, 9.499, 8.772], [10.389, 3.931, 8.62], [4.08, 8.232, 9.877], [7.648, 0.837, 10.3], [5.68, 3.649, 10.388], [1.197, 4.919, 8.757], [6.06, 0.324, 12.358], [9.216, 4.729, 5.978], [3.746, 9.859, 6.444], [6.428, 7.874, 8.305], [5.076, 3.48, 5.816], [2.205, 9.547, 5.904], [0.645, 10.102, 5.748], [0.906, 2.618, 6.079], [0.977, 9.071, 8.715], [0.717, 1.18, 5.276], [3.855, 4.963, 8.9], [3.995, 2.358, 6.345], [5.842, 6.102, 6.383], [2.51, 2.918, 5.953], [4.596, 0.791, 8.727], [4.375, 0.854, 10.306], [0.59, 2.769, 7.699], [10.373, 3.712, 5.402], [2.028, 9.242, 10.909], [10.183, 8.895, 5.053], [1.848, 7.928, 15.855], [3.459, 0.184, 12.676], [6.632, -0.146, 18.631], [10.091, 4.199, 22.034], [5.297, 10.124, 16.407], [8.448, 4.224, 18.517], [3.114, 5.406, 18.268], [1.342, 0.064, 22.327], [6.591, 7.973, 23.424], [3.087, 2.726, 23.426], [6.591, 9.446, 22.035], [3.185, 0.286, 18.2], [10.272, 1.509, 19.743], [6.59, 1.474, 21.841], [10.108, 2.981, 18.34], [4.853, 8.02, 20.018], [4.839, 1.429, 23.799], [1.341, 1.434, 23.799], [4.747, 0.296, 20.214], [6.515, 1.548, 19.716], [10.09, 2.728, 23.426], [3.092, 9.449, 22.04], [10.04, 6.888, 19.751], [6.588, 2.725, 23.426], [1.328, 5.613, 20.154], [1.341, 6.682, 23.8], [10.094, 7.977, 23.428], [4.793, 9.469, 18.583], [3.091, 1.477, 21.841], [3.211, 8.271, 18.063], [4.84, 0.062, 22.326], [4.838, 5.311, 22.319], [8.567, 9.816, 18.249], [6.594, 6.723, 21.837], [4.899, 5.521, 20.092], [8.336, 1.43, 23.797], [1.45, 9.189, 17.358], [9.641, 8.552, 16.861], [3.01, 1.611, 19.802], [8.342, 6.68, 23.793], [1.34, 5.316, 22.323], [6.511, 6.834, 19.535], [1.337, 3.876, 23.853], [5.921, 2.45, 17.834], [9.726, 8.599, 14.216], [4.764, 2.839, 20.058], [4.839, 3.871, 23.847], [1.28, 4.256, 18.434], [8.258, 5.549, 20.137], [10.097, 1.479, 21.842], [3.091, 7.975, 23.426], [8.294, 1.028, 17.038], [9.717, 1.443, 14.846], [4.148, 2.126, 15.602], [8.504, 0.351, 20.127], [8.339, 3.872, 23.848], [2.958, 2.881, 17.966], [10.093, 9.449, 22.039], [8.36, 8.022, 19.359], [8.03, 2.857, 19.817], [6.59, 4.196, 22.034], [3.008, 6.941, 19.599], [10.426, 0.004, 18.361], [4.842, 6.678, 23.793], [3.089, 6.726, 21.839], [10.101, 6.728, 21.84], [1.43, 0.377, 20.293], [8.339, 5.311, 22.322], [1.073, 7.997, 19.195], [3.088, 4.199, 22.038], [8.34, 0.061, 22.326], [4.843, 9.119, 23.851], [8.339, 9.121, 23.852], [1.343, 9.125, 23.856], [4.738, 4.107, 18.575], [2.91, 1.384, 16.701], [8.773, 0.364, 12.492], [9.925, -0.075, 13.879], [1.653, 0.257, 16.108], [0.973, 4.349, 16.348], [0.499, 6.523, 12.607], [2.503, 3.474, 14.077], [6.567, 5.122, 18.086], [10.468, 4.372, 13.913], [7.461, 7.836, 15.373], [6.62, 5.191, 15.077], [5.747, 4.759, 12.913], [5.77, 1.436, 16.22], [5.808, 8.405, 15.994], [10.024, 5.538, 18.272], [1.426, 2.894, 19.983], [6.036, 7.859, 17.782], [10.503, 1.002, 10.361]]}, "run_times": ["melt and quench of 2 cells with the learned potential PET-MAD, 64 runs (162 atoms): 2,363 to 5,085 s each on 4 vCPUs (AMD EPYC, Intel Xeon).", "r²SCAN relaxation, 128 runs (162 atoms): 105 to 721 s each on 16 vCPUs (AMD EPYC, Intel Xeon).", "HSE06 single point, 4 runs (162 atoms): 420 to 1,134 s each on 16 vCPUs (AMD EPYC, Intel Xeon)."]}